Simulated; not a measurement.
{"formula": "AgC12N2H8Cl", "space_group": "C2", "property": "Pockels effect", "method": {"name": "r²SCAN perturbation theory for χ⁽²⁾, the Raman tensors and the Born charges, and r²SCAN+rVV10 finite displacements for the vibrations at Γ, in a clamped cell at 0 K and at low optical frequency", "program": "The DFT code, with our own scripts for combining those by Veithen, Gonze and Ghosez's formula", "known_error": "The error of these figures isn't known, since our tests against measurement counted no such run."}, "notes": ["The groups that contain hydrogen are held in one orientation here. In a real crystal such groups often turn or are disordered, which can average their share of the effect away.", "The remaining notes are on the crystal's structure and ground state.", "r²SCAN+rVV10 puts Cu's and Ag's filled d levels too high, so such a compound's gap is typically 0.6 to 1.1 eV too narrow, and can close."], "caution": "Some of these results are doubtful; see the notes after them.", "structure": {"cell": {"a": 12.136, "b": 10.078, "c": 4.309, "beta": 108.64}, "sites": [["Ag", "2a", 0, 0.0021, 0], ["C", "4c", 0.0444, 0.4481, 0.9359], ["C", "4c", 0.0478, 0.6923, 0.9346], ["C", "4c", 0.093, 0.5696, 0.8697], ["C", "4c", 0.1775, 0.8098, 0.7527], ["C", "4c", 0.1861, 0.5736, 0.7424], ["C", "4c", 0.2284, 0.6941, 0.6807], ["N", "4c", 0.0918, 0.8095, 0.8802], ["H", "4c", 0.0784, 0.355, 0.8783], ["H", "4c", 0.2078, 0.9071, 0.7074], ["H", "4c", 0.1999, 0.1998, 0.4181], ["H", "4c", 0.2235, 0.4812, 0.6939], ["Cl", "2b", 0, 0.1342, 0.5]], "relaxed_in": "r²SCAN+rVV10", "starting_structure": "a measured one from the Crystallography Open Database"}, "values": {"largest_r_pm_per_V": null, "largest_n3r_pm_per_V": null, "largest_n3r_over_the_permittivity_along_the_field_pm_per_V": null}, "ground_state": {"method": "r²SCAN+rVV10", "program": "dft", "energy_above_hull_meV_per_atom": 221, "magnetic_order": "none"}, "notes_on_the_results": {"notes": ["This run failed a check, so its figures are only in these notes, as calculated, and aren't given as values. The polar vibrations' springs are so weak, above all that of the one at 33 cm⁻¹, that an error of 0.06 eV/Å² in the force constants could change the result by more than a quarter. That vibration's kinetic energy is 65% C and 22% Ag.", "The electrons' response keeps r²SCAN's own gap, which is about 1.6 eV on its k-mesh, though a mesh can miss the band edges. The cell is clamped, as above its acoustic resonances, so the part that a piezoelectric strain adds is left out.", "r in pm/V, with its electrons' and its ions' parts in brackets, and x along a, y along b and z normal to both: r₄₁ = +1.76 (−0.03, +1.79), r₄₃ = +1.45 (+0.16, +1.29), r₆₁ = +1.45 (+0.93, +0.52), r₁₂ = +1.22 (+0.84, +0.38), r₃₂ = −0.83 (+0.20, −1.04), r₆₃ = −0.45 (−0.17, −0.28), and the other independent entries are smaller.", "The largest coefficient for any polarisation of the light and direction of the field is 2.49 pm/V, for light polarised at θ = 49° from z and φ = 68° from x, and a field at θ = 62° from z and φ = −8° from x. The clamped permittivity along that field is 4.40.", "Of that coefficient, taken as positive, the electrons give +0.38 pm/V and the ions +2.10. The ions' largest parts come from the vibrations at 71 cm⁻¹ (+1.36 pm/V, with its kinetic energy 63% on Cl, 22% on Ag and 11% on C), 33 cm⁻¹ (+0.61 pm/V, with 65% on C and 22% on Ag) and 130 cm⁻¹ (+0.32 pm/V, with 72% on C, 14% on N and 10% on H). With the force constants stiffer by an assumed error of 0.06 eV/Å², the largest r would be about 1.91 pm/V. With them as much softer, it could change far more.", "The electrons' refractive index n at low frequency is 1.592 for light polarised at θ = 27° from z and φ = 0° from x; 1.916 along b; 2.116 at θ = 63° from z and φ = 180° from x (x lies along a, and z is normal to a and b). A field E changes the refractive index n by −n³rE/2.", "The product n³r reaches 13.5 pm/V, for light polarised at θ = 53° from z and φ = 81° from x, and a field at θ = 57° from z and φ = −11° from x. There n is 1.783 and r is 2.37 pm/V, of which the electrons give +0.30 pm/V and the ions +2.07. The ions' largest parts come from the vibrations at 71 cm⁻¹ (+1.33 pm/V, with its kinetic energy 63% on Cl, 22% on Ag and 11% on C) and 33 cm⁻¹ (+0.67 pm/V, with 65% on C and 22% on Ag). With the force constants stiffer by an assumed error of 0.06 eV/Å², the r in the largest n³r would be about 1.76 pm/V. With them as much softer, it could change far more.", "The ratio of n³r to the clamped permittivity along the field reaches 3.51 pm/V, for light polarised at θ = 49° from z and φ = 99° from x, and a field at θ = 34° from z and φ = −19° from x. There n is 1.830, the clamped permittivity is 3.67, and r is 2.11 pm/V, of which the electrons give +0.16 pm/V and the ions +1.95. The ions' largest parts come from the vibrations at 71 cm⁻¹ (+1.05 pm/V, with its kinetic energy 63% on Cl, 22% on Ag and 11% on C) and 33 cm⁻¹ (+0.65 pm/V, with 65% on C and 22% on Ag). With the force constants stiffer by an assumed error of 0.06 eV/Å², the r in the largest n³r over the permittivity would be about 1.52 pm/V. With them as much softer, it could change far more.", "The remaining notes are on the crystal's structure and ground state.", "Its volume ends 6% smaller than in the measured structure from which it began. The calculation leaves out thermal and zero-point expansion."]}, "run_times": {"this_property": ["r²SCAN DFPT Raman tensors and χ⁽²⁾ with their ground state (24 atoms, 54 k-points, further k-points of its own for the field's response): 2.3 min on 16 vCPUs (Intel Xeon).", "r²SCAN+rVV10 finite-difference Γ-point phonons with their ground state (24 atoms, 75 k-points): 4.4 min on 16 vCPUs (AMD EPYC).", "r²SCAN DFPT permittivity and Born charges with their ground state (24 atoms, 75 k-points, further k-points of its own for the field's response): 20 s on 16 vCPUs (AMD EPYC).", "Together these used 1.9 vCPU-hours."]}}